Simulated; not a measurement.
{"material": "amorphous SiO₂/largely crystalline HfO₂ with an oxide layer of 50% V and 50% Zr", "family": "dipole layers between amorphous silica and largely crystalline hafnia", "design": {"dopant": "V", "codopant": "Zr", "share": 50}, "added_cations_1e14_per_cm2": {"V": 3.63, "Zr": 3.63}, "method": "Learned potentials made this structure. NEP89 quenched the two films, and PET-MAD relaxed them, and then, with every mass set to 25 u, melted the middle of the stack at 5000 K, held it at 3200 K for 4.5 ps, cooled it to 1400 K in 9 ps and then to 100 K, and relaxed it. r²SCAN at 500 eV (PAW, Γ point, dipole correction) then relaxed it for up to 12 steps, towards 0.12 eV/Å. Atoms tagged 0 stayed where the potentials put them, and those tagged 2 moved as one body. The undoped stacks' and crystalline oxides' values were calculated beforehand in the DFT code, with the same PAW files. A threshold shift is the vacuum step of a blank, which is the same stack with a layer of HfO₂, less this stack's.", "check_against_measurements": "This method missed its check: for six elements, differences between mean shifts were 0.32 V off, where 0.25 was allowed and predicting no change gives 0.44. That supports a large change's direction, and not its size. The other quantities are unchecked. No measured shift was compared for V. No measured shift was compared for Zr.", "limits": "There is no silicon channel, gate metal or fixed charge, and the layer was put at the interface by hand. The potentials have no explicit long-range electrostatics. PET-MAD's energies favour large dipoles more than r²SCAN's do, so it probably exaggerates differences between layers. The slab's free faces can set its gap. The melt's height is fixed by an assumed volume for each oxide, which the added thickness mostly repeats.", "note": "This is one small glass. Its step scatters from glass to glass by 0.6 to 1.2 V, depending on the layer, so only the mean of many is a prediction. A state's shares are as the DFT code divides it among the atoms, and another division would give other shares.", "zero_of_the_shifts": "The blank only adds HfO₂ to HfO₂, which should shift nothing, yet its vacuum step lies 0.26 ± 0.05 V from that of the stack with no layer, for an unknown cause. So the zero of these shifts is unsure by about that much, and those from the blank were mostly more negative than the measured ones. This layer's mean shift is negative from the blank and positive from the stack with no layer, so the calculation doesn't show which way it moves a threshold.", "threshold_shift_of_all_cells_V": {"mean": -0.211, "standard_error": 0.069, "cells": 127, "mean_from_the_stack_with_no_layer": 0.052}, "r2SCAN": {"vacuum_step_hafnia_less_silica_eV": -1.314, "slab_gap_eV": 2.17, "highest_filled_state_shares": {"Si": 0.0, "O": 0.95, "Hf": 0.04, "V": 0.0, "Zr": 0.0}, "lowest_empty_state_shares": {"Si": 0.0, "O": 0.22, "Hf": 0.01, "V": 0.76, "Zr": 0.01}, "threshold_shift_V": 0.067, "largest_force_left_eV_per_angstrom": 0.093, "dopants": {"V": {"effective_coordination_number": 3.89, "oxygen_bond_angstrom": 1.716, "share_of_its_oxygens_on_Si": 0.27, "share_of_its_oxygens_on_Hf": 0.2}, "Zr": {"effective_coordination_number": 4.98, "oxygen_bond_angstrom": 2.069, "share_of_its_oxygens_on_Si": 0.06, "share_of_its_oxygens_on_Hf": 0.72}}, "Si_O_Si_bridges": 45, "oxygens_on_one_Si": 6, "O_O_bonds": 0}, "structure_from_the_learned_potentials": {"cell_angstrom": [10.5, 10.5, 29.0], "elements": "Si O O O O O O Si O Si O O Si O Si Si O O O O O O O Si O Si Si Si O Si O O Si O Si O O O Si Si O O O O O O Si Si O O O O O O Si Si O O O O O Si Si O O O O Si O Si O Si Hf O O Hf O O Hf Hf Hf O O Hf O O Hf O O O O O O Hf Hf O O Hf O O O O O O O O Hf O O Hf O O Hf Hf O O Hf O O O O O O Hf O Hf O O O Hf O O O Hf Hf Hf Hf O O O O O Hf Hf V O O V Zr O O O O O O O Zr O O O V O O O O Zr Zr O O V", "tags": "11101010101011101001100101010110001111101001011000011100110100110100000121111222111222112121221211121112111222122122121122212111121221212121222211111111111111111111111111", "positions_angstrom": [[8.624, 3.008, 11.686], [4.093, 8.943, 10.451], [5.622, 4.698, 16.261], [4.388, 4.452, 5.89], [2.802, 6.803, 11.16], [7.135, 4.186, 5.823], [1.592, 1.044, 11.205], [8.097, 5.47, 6.198], [8.091, 1.508, 11.278], [2.338, 1.19, 5.634], [6.193, 1.532, 9.579], [5.652, 2.505, 7.267], [5.21, 6.187, 8.694], [8.165, 6.556, 10.062], [8.311, 8.149, 10.232], [0.326, 8.301, 8.259], [5.746, 0.094, 11.64], [5.387, 7.601, 7.868], [7.51, 8.94, 6.801], [6.847, 8.855, 10.011], [8.074, 4.025, 10.435], [2.685, 3.723, 7.602], [7.8, 0.941, 7.392], [0.528, 3.67, 10.189], [9.202, 10.196, 5.246], [6.485, 1.429, 11.159], [0.176, 9.542, 5.577], [3.952, 5.794, 10.656], [9.549, 5.746, 5.498], [2.644, 2.231, 10.969], [8.709, 8.61, 11.746], [5.148, 8.707, 5.606], [6.307, 1.23, 8.039], [0.181, 9.492, 7.191], [2.574, 8.315, 10.587], [4.379, 3.624, 14.165], [9.514, 8.509, 9.203], [3.676, 5.667, 9.022], [8.706, 5.176, 9.424], [5.132, 10.328, 5.862], [9.929, 4.028, 20.15], [1.743, 5.409, 5.662], [5.978, 4.854, 8.104], [4.297, 4.594, 11.648], [0.517, 6.892, 7.469], [3.312, 1.936, 9.508], [4.63, 3.339, 12.603], [0.481, 6.482, 5.895], [0.49, 7.967, 5.109], [2.345, 2.781, 5.177], [3.814, 0.568, 5.317], [5.454, 6.46, 10.311], [1.667, 8.421, 9.232], [10.331, 5.017, 9.637], [2.765, 4.144, 6.032], [6.256, 7.944, 6.537], [10.206, 3.051, 11.416], [9.812, 9.06, 17.975], [8.501, 5.274, 7.774], [6.025, 2.708, 12.062], [6.557, 0.323, 5.199], [7.849, 10.387, 6.13], [5.606, 9.08, 11.072], [1.759, 9.027, 11.788], [1.267, 0.123, 5.005], [0.78, 2.613, 8.979], [5.297, 0.058, 7.488], [2.272, 2.344, 8.348], [1.971, 1.234, 7.218], [5.749, 4.013, 6.713], [7.004, 6.656, 5.918], [1.407, 10.473, 12.375], [10.034, 2.297, 23.56], [0.65, 7.337, 16.253], [7.217, 4.064, 20.274], [0.563, 5.796, 19.879], [9.717, 2.372, 18.293], [3.636, 4.046, 23.987], [2.194, 7.545, 22.465], [4.785, 5.794, 23.553], [3.01, 3.959, 18.582], [8.508, 7.395, 16.509], [1.92, 2.261, 18.44], [10.032, 5.796, 23.569], [6.034, 5.795, 21.968], [6.076, 0.544, 23.934], [0.501, 2.251, 19.883], [1.912, 3.993, 20.346], [8.885, 7.548, 23.995], [4.338, 6.304, 13.597], [8.888, 0.553, 23.995], [1.938, 0.522, 20.322], [8.886, 4.045, 23.99], [4.783, 9.292, 23.559], [0.573, 9.288, 19.854], [0.784, 9.29, 21.983], [9.888, 0.442, 19.886], [8.569, 3.983, 18.581], [4.5, 2.307, 18.096], [0.827, 4.048, 23.933], [4.702, 7.362, 19.726], [2.127, 5.802, 18.551], [9.918, 7.591, 20.085], [3.312, 9.293, 22.171], [7.195, 7.511, 20.32], [7.282, 9.29, 18.436], [3.121, 7.75, 18.514], [8.564, 2.298, 22.171], [0.828, 0.546, 23.933], [7.45, 7.547, 22.462], [3.504, 7.106, 16.706], [3.636, 7.544, 23.986], [10.035, 9.296, 23.57], [5.95, 5.804, 19.896], [8.563, 9.299, 22.184], [3.308, 5.795, 22.17], [4.599, 2.651, 16.016], [0.791, 2.296, 21.978], [9.646, 5.753, 18.385], [7.121, 0.588, 20.288], [0.782, 5.799, 21.981], [3.315, 2.294, 22.176], [6.077, 4.051, 23.934], [5.851, 2.308, 19.809], [3.637, 0.543, 23.99], [5.832, 9.372, 19.807], [4.68, 4.234, 19.707], [5.828, 7.292, 15.384], [3.16, 1.104, 16.246], [7.45, 0.548, 22.467], [1.939, 7.626, 20.317], [8.562, 5.798, 22.18], [6.076, 7.541, 23.929], [8.473, 7.524, 18.625], [7.447, 4.048, 22.461], [3.205, 0.572, 18.592], [4.783, 2.295, 23.566], [7.096, 5.855, 18.197], [6.037, 2.301, 21.983], [7.194, 2.309, 18.344], [0.826, 7.547, 23.943], [6.037, 9.291, 21.976], [2.198, 4.044, 22.461], [2.2, 0.544, 22.462], [5.868, 7.003, 13.704], [9.508, 8.577, 14.432], [6.308, 1.985, 15.411], [10.088, 8.492, 16.196], [8.457, 0.604, 18.336], [2.016, 3.75, 10.846], [0.749, 9.928, 15.904], [7.922, 0.19, 13.78], [3.608, 2.147, 12.219], [8.363, 4.008, 16.307], [7.119, 5.846, 13.83], [5.89, 8.229, 12.445], [8.213, 2.177, 15.109], [4.427, 9.416, 18.306], [4.629, 0.662, 20.053], [0.628, 1.984, 15.152], [8.998, 9.619, 13.182], [8.684, 0.724, 16.391], [1.926, 9.405, 18.345], [3.131, 4.132, 16.527], [2.261, 0.238, 13.722], [7.388, 5.732, 15.953], [4.037, 5.692, 15.558], [10.357, 0.117, 12.818], [8.436, 3.138, 13.292], [1.651, 0.749, 15.306]]}, "structure_after_r2SCAN": {"cell_angstrom": [10.5, 10.5, 29.0], "elements": "Si O O O O O O Si O Si O O Si O Si Si O O O O O O O Si O Si Si Si O Si O O Si O Si O O O Si Si O O O O O O Si Si O O O O O O Si Si O O O O O Si Si O O O O Si O Si O Si Hf O O Hf O O Hf Hf Hf O O Hf O O Hf O O O O O O Hf Hf O O Hf O O O O O O O O Hf O O Hf O O Hf Hf O O Hf O O O O O O Hf O Hf O O O Hf O O O Hf Hf Hf Hf O O O O O Hf Hf V O O V Zr O O O O O O O Zr O O O V O O O O Zr Zr O O V", "tags": "11101010101011101001100101010110001111101001011000011100110100110100000121111222111222112121221211121112111222122122121122212111121221212121222211111111111111111111111111", "positions_angstrom": [[8.627, 3.018, 11.655], [4.084, 8.945, 10.448], [5.673, 4.775, 16.178], [4.388, 4.452, 5.89], [2.796, 6.8, 11.147], [7.135, 4.186, 5.823], [1.63, 1.014, 11.135], [8.097, 5.47, 6.198], [8.089, 1.514, 11.267], [2.338, 1.19, 5.634], [6.2, 1.558, 9.57], [5.652, 2.505, 7.267], [5.21, 6.188, 8.684], [8.155, 6.566, 10.054], [8.306, 8.162, 10.214], [0.326, 8.301, 8.259], [5.725, 0.119, 11.606], [5.387, 7.601, 7.868], [7.51, 8.94, 6.801], [6.845, 8.877, 9.97], [8.072, 4.029, 10.415], [2.685, 3.723, 7.602], [7.8, 0.941, 7.392], [0.523, 3.668, 10.174], [9.202, 10.196, 5.246], [6.485, 1.447, 11.146], [0.176, 9.542, 5.577], [3.946, 5.803, 10.625], [9.549, 5.746, 5.498], [2.654, 2.234, 10.95], [8.709, 8.636, 11.72], [5.148, 8.707, 5.606], [6.307, 1.23, 8.039], [0.181, 9.492, 7.191], [2.566, 8.314, 10.578], [4.382, 3.666, 14.116], [9.511, 8.508, 9.19], [3.669, 5.686, 8.994], [8.706, 5.187, 9.418], [5.132, 10.328, 5.862], [9.988, 4.135, 20.071], [1.743, 5.409, 5.662], [5.978, 4.854, 8.104], [4.286, 4.577, 11.58], [0.517, 6.892, 7.469], [3.335, 1.963, 9.494], [4.63, 3.354, 12.562], [0.481, 6.482, 5.895], [0.49, 7.967, 5.109], [2.345, 2.781, 5.177], [3.814, 0.568, 5.317], [5.45, 6.464, 10.3], [1.67, 8.427, 9.222], [10.328, 5.025, 9.644], [2.765, 4.144, 6.032], [6.256, 7.944, 6.537], [10.206, 3.027, 11.387], [9.867, 9.163, 17.91], [8.501, 5.274, 7.774], [6.028, 2.724, 12.046], [6.557, 0.323, 5.199], [7.849, 10.387, 6.13], [5.606, 9.109, 11.029], [1.738, 9.008, 11.782], [1.267, 0.123, 5.005], [0.778, 2.617, 8.964], [5.297, 0.058, 7.488], [2.272, 2.344, 8.348], [1.971, 1.234, 7.218], [5.749, 4.013, 6.713], [7.004, 6.656, 5.918], [1.413, 10.476, 12.331], [10.083, 2.414, 23.474], [0.718, 7.442, 16.219], [7.274, 4.176, 20.193], [0.625, 5.907, 19.794], [9.772, 2.471, 18.219], [3.685, 4.162, 23.9], [2.243, 7.661, 22.378], [4.834, 5.911, 23.466], [3.065, 4.065, 18.507], [8.57, 7.493, 16.441], [1.977, 2.372, 18.357], [10.081, 5.913, 23.482], [6.083, 5.912, 21.881], [6.125, 0.66, 23.848], [0.56, 2.358, 19.799], [1.968, 4.107, 20.261], [8.934, 7.664, 23.909], [4.465, 6.296, 13.494], [8.937, 0.67, 23.908], [1.998, 0.63, 20.235], [8.934, 4.162, 23.904], [4.832, 9.408, 23.472], [0.636, 9.392, 19.772], [0.833, 9.406, 21.897], [9.951, 0.545, 19.81], [8.632, 4.085, 18.515], [4.555, 2.414, 18.027], [0.876, 4.164, 23.846], [4.76, 7.453, 19.587], [2.184, 5.907, 18.466], [9.97, 7.7, 20.014], [3.361, 9.41, 22.084], [7.245, 7.617, 20.236], [7.331, 9.391, 18.355], [3.171, 7.859, 18.395], [8.612, 2.414, 22.084], [0.877, 0.663, 23.847], [7.498, 7.663, 22.375], [3.558, 7.191, 16.594], [3.685, 7.661, 23.899], [10.084, 9.412, 23.484], [6.007, 5.912, 19.816], [8.612, 9.415, 22.097], [3.357, 5.911, 22.083], [4.656, 2.724, 15.959], [0.84, 2.412, 21.891], [9.705, 5.86, 18.311], [7.182, 0.696, 20.196], [0.831, 5.916, 21.895], [3.364, 2.41, 22.09], [6.126, 4.168, 23.847], [5.91, 2.418, 19.724], [3.686, 0.659, 23.903], [5.883, 9.474, 19.715], [4.742, 4.348, 19.612], [5.896, 7.354, 15.307], [3.195, 1.187, 16.175], [7.499, 0.664, 22.38], [2.001, 7.74, 20.216], [8.61, 5.914, 22.094], [6.125, 7.658, 23.843], [8.531, 7.628, 18.557], [7.496, 4.164, 22.375], [3.26, 0.675, 18.516], [4.832, 2.411, 23.479], [7.156, 5.952, 18.112], [6.086, 2.418, 21.896], [7.249, 2.415, 18.263], [0.875, 7.663, 23.856], [6.086, 9.407, 21.89], [2.247, 4.161, 22.374], [2.248, 0.66, 22.376], [5.967, 7.048, 13.636], [9.556, 8.648, 14.382], [6.37, 2.083, 15.356], [10.136, 8.58, 16.148], [8.513, 0.702, 18.28], [2.005, 3.744, 10.842], [0.77, 10.04, 15.853], [7.931, 0.234, 13.736], [3.611, 2.156, 12.204], [8.424, 4.093, 16.245], [7.253, 5.931, 13.782], [5.947, 8.277, 12.397], [8.28, 2.268, 15.081], [4.482, 9.526, 18.219], [4.691, 0.768, 19.969], [0.676, 2.066, 15.048], [9.007, 9.672, 13.137], [8.734, 0.795, 16.331], [1.98, 9.517, 18.248], [3.19, 4.222, 16.457], [2.282, 0.262, 13.664], [7.448, 5.82, 15.903], [4.073, 5.755, 15.463], [10.365, 0.168, 12.76], [8.444, 3.192, 13.252], [1.69, 0.826, 15.234]]}, "run_times": ["melt and quench of 2 cells with the learned potential PET-MAD, 64 runs (170 atoms): 2,926 to 6,431 s each on 4 vCPUs (AMD EPYC, Intel Xeon).", "r²SCAN relaxation, 128 runs (170 atoms): 110 to 1,240 s each on 16 vCPUs (AMD EPYC, Intel Xeon).", "HSE06 single point, 3 runs (170 atoms): 637 to 2,384 s each on 16 vCPUs (AMD EPYC, Intel Xeon)."]}